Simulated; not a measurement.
{"formula": "PbZrO4", "space_group": "I4_1/a", "property": "surface energy and band edges", "of": {"face": "(1 1 2)", "termination": "2 O, with O at 0.20 Å beneath it as cut"}, "method": {"name": "r²SCAN on a slab, with HSE06 for the band edges that are marked so", "program": "dft", "known_error": "In our tests on ten faces, ionisation energies were on average 0.4 eV off in HSE06 and 0.8 in r²SCAN, and up to 1.1 and 1.7 too low (MgO), and seven faces' affinities 0.3 and 0.4 eV off on average, and up to 0.9 and 1.2; the surface energy is untested."}, "notes": ["The band edges are the crystal's own, and leave out the face's states in the gap.", "The cut breaks 8.3 Pb–O (2.09 to 2.66 Å) and 8.3 Zr–O (2.13 to 2.34 Å) bonds per nm², for the two new faces together.", "The slab is bare and stoichiometric. A learned potential (PET-OMat) chose its cut and starting positions, from which r²SCAN relaxed it, with its middle held. A reconstruction may have been missed.", "The remaining notes are on the crystal's structure and ground state.", "The gap in r²SCAN is typically 20 to 30% too narrow, by our tests."], "structure": {"origin_choice": 2, "cell": {"a": 5.209, "c": 10.763}, "sites": [["Pb", "4a", 0, 0.25, 0.125], ["Zr", "4b", 0, 0.25, 0.625], ["O", "16f", 0.2166, 0.0267, 0.7816]], "relaxed_in": "r²SCAN", "starting_structure": "a calculated one from the Open Quantum Materials Database", "slab": {"atoms": 72, "thickness_A": 18.2, "surface_cell": {"a": 6.52, "b": 7.37, "gamma": 90.0}}}, "values": {"surface_energy_J_per_m2": 1.07, "ionisation_energy_eV": 7.35, "electron_affinity_eV": 5.31, "ionisation_energy_hse06_eV": 8.01, "electron_affinity_hse06_eV": 5.04, "gap_at_face_eV": 1.41, "filled_surface_states_above_valence_top_eV": 0.29, "empty_surface_states_below_conduction_bottom_eV": 0.35, "tensile_surface_stress_averaged_over_directions_N_per_m": 3.6, "outer_atoms_move_out_from_slab_middle_A": {"O": -0.03}}, "ground_state": {"method": "r²SCAN", "program": "dft", "energy_above_hull_meV_per_atom": 47, "magnetic_order": "none"}, "notes_on_the_results": {"notes": ["The values leave out spin–orbit coupling, which takes the crystal's gap from 2.05 to 2.07 eV, and can move both band edges."]}, "run_times": {"this_property": ["The learned potential PET-OMat, first guess at the structure, which DFT may not use (12 atoms): 9 s on 4 vCPUs (AMD EPYC).", "The learned potential PET-OMat, screening and relaxations of candidate slabs, 3 runs (at most 128 atoms): from 1.9 min (1 face) to 15 min (13 faces) on 16 vCPUs (AMD EPYC), summing to 21 min.", "r²SCAN relaxation in a fixed cell (24 atoms, 16 k-points, cell with vacuum, 5 steps): 32 s on 4 vCPUs (AMD EPYC).", "r²SCAN single point, 3 runs: from 9 s (12 atoms, 96 k-points) to 22 s (24 atoms, 16 k-points, cell with vacuum) on 4 vCPUs, summing to 41 s.", "r²SCAN relaxation in a fixed cell, 5 runs (cell with vacuum): from 20 s (36 atoms, 12 k-points, 5 steps) to 40 s (60 atoms, 12 k-points, 9 steps) on 16 vCPUs (AMD EPYC), summing to 2.2 min.", "r²SCAN single point, 4 runs: from 12 s (12 atoms, 96 k-points) to 36 s (36 atoms, 16 k-points, cell with vacuum) on 4 vCPUs (AMD EPYC), summing to 84 s.", "r²SCAN single point, 4 runs (cell with vacuum): from 9 s (36 atoms, 16 k-points) to 27 s (60 atoms, 16 k-points) on 16 vCPUs (AMD EPYC), summing to 79 s.", "r²SCAN single point with band energies, 3 runs (cell with vacuum): from 28 s (36 atoms, 16 k-points, bands at 38 k-points) to 50 s (60 atoms, 16 k-points, bands at 29 k-points) on 16 vCPUs (AMD EPYC), summing to 2.1 min.", "r²SCAN single point with band energies, 2 runs (12 atoms, bands at 1 k-point): 6 s (4×4×4 k-mesh) and 7 s (75 k-points) on 4 vCPUs (AMD EPYC).", "HSE06 single point (12 atoms, 75 k-points): 8 s on 16 vCPUs (AMD EPYC).", "HSE06 single point, 2 runs (cell with vacuum): 22 s (24 atoms, 9 k-points) and 45 s (48 atoms, 4 k-points) on 16 vCPUs (AMD EPYC).", "Together these used 7.6 vCPU-hours.", "These runs were for 3 cuts of its faces together."]}}